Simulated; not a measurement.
{"formula": "VCr3Al2C2", "space_group": "P3m1", "property": "plasma frequency and Fermi velocity", "method": {"name": "r²SCAN", "program": "The DFT code and BoltzTraP2 26.3.1", "known_error": "In our tests on 28 metals, its plasma frequencies missed the measured ones by 13% in the median and were mostly too high, most of all in the magnets Fe and FeSn, at 1.7 and 2.6 times the measured."}, "notes": ["BoltzTraP2 interpolated the bands from 1006 irreducible k-points. The sums over the Fermi surface are at 300 K, without spin–orbit coupling, averaged over magnetic domains. The plasma frequency is Drude's, unscreened. All electrons are taken to have one mean free path λ, which isn't calculated. Correlations that make electrons heavier are left out.", "These are the figures of the magnetic order that is given, and can change much with that order.", "The remaining notes are on the crystal's structure and ground state.", "r²SCAN puts the magnetic metals Cr, Fe and Co too low in energy beside many of their compounds, so one that has been made can seem unstable, most of all where that element is among its competing phases.", "r²SCAN can give a metal moments that are too large, or that the real one lacks, and can choose the wrong order."], "caution": "The crystal's structure or ground state is in some doubt; see the notes after the results.", "values": {"plasma_frequency_eV": 2.1, "rms_fermi_velocity_1e5_m_per_s": 1.91, "resistivity_times_mean_free_path_1e-16_ohm_m2": 24.8, "lowest_plasma_frequency_eV": 0.64, "highest_plasma_frequency_eV": 2.53, "resistivity_times_mean_free_path_along_best_axis_1e-16_ohm_m2": 17.4, "resistivity_times_mean_free_path_along_worst_axis_1e-16_ohm_m2": 157}, "structure": {"cell": {"a": 2.863, "c": 12.908}, "sites": [["V", "1a", 0, 0, 0], ["Cr", "1a", 0, 0, 0.3313], ["Cr", "1b", "1/3", "2/3", 0.5006], ["Cr", "1b", "1/3", "2/3", 0.8268], ["Al", "1a", 0, 0, 0.6627], ["Al", "1b", "1/3", "2/3", 0.1673], ["C", "1c", "2/3", "1/3", 0.4157], ["C", "1c", "2/3", "1/3", 0.9124]], "relaxed_in": "r²SCAN", "starting_structure": "a calculated one, made by putting other elements into a structure from the Materials Project or the Crystallography Open Database and relaxing it with the learned potential PET-OMat"}, "ground_state": {"method": "r²SCAN", "program": "dft", "energy_above_hull_meV_per_atom": 48, "magnetic_order": "antiferromagnetic"}, "notes_on_the_results": {"notes": ["The plasma frequency is 2.53 eV in the ab plane and 0.64 along c, with a root mean square of 2.10. On their own k-mesh, these sums have 0.53 states per eV and atom at the Fermi level.", "The resistivity times λ is 17.4 × 10⁻¹⁶ Ω m² in the ab plane and 157 along c, with a harmonic mean of 24.8.", "The remaining notes are on the crystal's structure and ground state.", "In its magnetic order, a distortion strains the crystal by up to 0.3% and shifts atoms by up to 0.04 Å, which is averaged out in the structure that is given."]}, "run_times": {"this_property": ["r²SCAN single point with band energies, 6 runs (16 atoms, 648 k-points, spin-polarised): from 56 s (bands at 137 k-points) to 96 s (bands at 320 k-points) on 16 vCPUs (AMD EPYC), summing to 8.0 min.", "BoltzTraP2, band interpolation and Boltzmann transport, 3 runs (16 atoms, 16 bands): from 6 s (137 irreducible k-points) to 12 s (1,006 irreducible k-points) on 4 vCPUs (AMD EPYC), summing to 25 s.", "Together these used 2.2 vCPU-hours."]}}